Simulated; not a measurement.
{"formula": "SrCoRuO6", "space_group": "P312", "property": "band gap and magnetic moments under pressure", "method": {"name": "r²SCAN+U (U = 2.3 eV on Co), from cells of slightly less and more volume with the shape and atoms relaxed, at 0 K", "program": "dft", "known_error": "In our tests of r²SCAN on nine mostly stiff crystals without moments, the gap's dE/d ln V was on average 1.0 eV from the measured one and its dE/dP 7 meV per GPa, though a soft crystal's error per GPa can be many times that, and those tests say nothing of a magnet's slopes."}, "notes": ["The remaining notes are on the crystal's structure and ground state.", "r²SCAN+U can choose the wrong magnetic order, or give one to a crystal that really has none."], "caution": "Some of these results are doubtful; see the notes after them.", "structure": {"cell": {"a": 5.022, "c": 5.294}, "sites": [["Sr", "1a", 0, 0, 0], ["Co", "1d", "1/3", "2/3", 0.5], ["Ru", "1f", "2/3", "1/3", 0.5], ["O", "6l", 0.0028, 0.3909, 0.698]], "relaxed_in": "r²SCAN+U (U = 2.3 eV on Co)", "starting_structure": "a calculated one from the Alexandria database"}, "values": {"gap_slope_with_pressure_meV_per_GPa": -5.5, "gap_slope_with_log_volume_eV": 0.53, "least_direct_gap_slope_with_log_volume_eV": 0.27, "log_moment_slope_with_log_volume": 0.21, "hydrostatic_bulk_modulus_GPa": 96.5}, "ground_state": {"method": "r²SCAN+U", "program": "dft", "energy_above_hull_meV_per_atom": 50, "band_gap_eV": 0.4, "magnetic_order": "antiferromagnetic"}, "notes_on_the_results": {"notes": ["With 2% less and more volume (steps of 0.02 in ln V), and the shape and atoms relaxed, in the same magnetic order, the pressure changes by +2.01 and −1.85 GPa, which is a bulk modulus of 96.5 GPa. Each 1% of volume changes a by 0.16% and c by 0.68%.", "The r²SCAN+U gap changes by −11 meV when squeezed and by +10 meV when stretched, so dE/d ln V is 0.53 eV and dE/dP is −5.5 meV per GPa.", "The least direct gap changes by −5 meV when squeezed and by +5 meV when stretched, so its dE/d ln V is 0.27 eV and its dE/dP is −2.8 meV per GPa.", "The integral of the spin density's size, which is 0.15 μB per atom, changes by −0.50% when squeezed and by +0.36% when stretched, so d ln m/d ln V is 0.21.", "A slope of under 1 eV in the volume is within the method's error, so even its sign is unsure.", "The remaining notes are on the crystal's structure and ground state.", "The crystal has moments on Ru, which has no U, and in our tests on such compounds the gap in r²SCAN+U was typically a third of HSE06's.", "The ground state leaves out spin–orbit coupling, which is strong on Ru, and can change or remove the moments, and with them the order and any gap."]}, "run_times": {"this_property": ["r²SCAN+U relaxation in a fixed cell, 5 runs (18 atoms, 256 k-points, spin-polarised): from 20 s (1 step) to 29 s (4 steps) on 16 vCPUs (AMD EPYC), summing to 2.0 min.", "r²SCAN+U single point with band energies, 3 runs (18 atoms, 256 k-points, bands at 30 k-points, spin-polarised): 18 to 21 s each on 16 vCPUs (AMD EPYC), summing to 58 s.", "Together these used 47 vCPU-minutes."]}}